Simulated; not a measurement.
{"material": "amorphous Si₈₇Zr₁₃ oxide", "family": "silicate glasses and oxynitrides", "design": {"base": "Si", "second": "Zr", "second_percent": 13, "third": null, "third_percent": 0, "fourth": null, "fourth_percent": 0, "nitrogen": 0}, "nominal_atomic_percent": {"O": 66.67, "Si": 29.0, "Zr": 4.33}, "method": "One cell of this glass, which learned potentials quenched from the melt and DFT then relaxed. One cell's values scatter about the glass's. Springs kept the hot anions from pairing. So fast a quench leaves more disorder than a real glass has, and the composition may really crystallise or unmix. VASP then calculated the cells in r²SCAN+rVV10 at one k-point, without spin. A cell counts as relaxed if no force is over 0.15 eV/Å. A learned potential proposes how the ions follow a strain or a field, and directions in which it slides are pinned. That can leave one cell's modulus a fifth too high. The moduli are Voigt's averages, an upper bound. Neighbours are counted within 1.32 times the cation's usual distance to its three nearest anions, and their means are over the cations. The mean bond length averages each kind of bond's median. The formation energy is from the elements' crystals and molecules, whose runs had their own cutoff and k-meshes, with no correction. The electrons' responses are plain r²SCAN's. The spectrum is of independent electrons on a finer mesh, with the empty bands raised by HSE06's shift. Tauc's line is fitted where α is 30,000 to 100,000 per cm, and no gap is given where it ends well below the cells' lowest transitions. The index is at 633 nm, from ε∞ in a finite field, with that spectrum's dispersion.", "check_against_measurements": {"summary": "Against measurements on dense films and bulk glasses of oxides and oxynitrides, this method's mean error, and its root-mean-square error in a change, were: density 1% low and 5% (45 cases); Young's modulus 18% low and 21% (29 cases); index 1% high and 3% (34 cases); dielectric constant κ 3% low and 37% (76 cases); Tauc gap 13% low and 23% (31 cases, and 1 with no value). Over amorphous materials of all sorts, they were 1% high and 2% for 50 bond lengths, and 1% high and 13% for 53 coordination numbers. No formation energy or thermal conductivity was compared.", "properties": {"density": {"bar": "met", "least_change_taken_as_resolved": "12%"}, "Young's modulus": {"bar": "missed, with an error in a change of 21% (23% among films), against a bar of 11% and 64% for predicting no change", "least_change_taken_as_resolved": "26%"}, "refractive index": {"bar": "missed, with an error in a change of 4.1% among films, against a bar of 3.5% and 19% for predicting no change", "least_change_taken_as_resolved": "7%"}, "dielectric constant κ": {"bar": "missed, with an error in a change of 37% (45% among films), against a bar of 15% and 90% for predicting no change", "least_change_taken_as_resolved": "57%"}, "Tauc gap": {"bar": "missed, with an error in a change of 23%, against a bar of 9% and 39% for predicting no change", "least_change_taken_as_resolved": "26%"}, "mean bond length": {"bar": "missed, with an error in a change of 2.7% among films, against a bar of 2% and 22% for predicting no change", "least_change_taken_as_resolved": "4%"}, "mean coordination number": {"bar": "missed, with an error in a change of 13% (15% among films), against a bar of 10% and 69% for predicting no change", "least_change_taken_as_resolved": "17%"}}}, "atoms_in_the_cell": {"O": 66, "Si": 29, "Zr": 4}, "density_g_per_cm3": 2.434, "youngs_modulus_gpa": 54.909, "mean_coordination": 4.03, "mean_bond_length_angstrom": 1.661, "formation_energy_ev_per_atom": -3.053, "bulk_modulus_gpa": 36.333, "shear_modulus_gpa": 21.997, "failures": [], "structure_from_the_learned_potential": {"cubic_cell_side_angstrom": 11.498, "positions_angstrom": {"O": [[1.337, 8.711, 6.683], [10.302, 8.818, 7.446], [7.529, 1.208, 2.597], [0.554, 2.701, 0.596], [4.385, 3.724, 3.625], [4.913, 0.732, 1.91], [10.966, 5.836, 8.337], [3.875, 7.927, 6.35], [7.308, 4.194, 7.023], [8.08, 11.245, 9.668], [8.126, 8.345, 4.843], [8.841, 6.21, 6.084], [2.705, 3.259, 10.648], [0.028, 5.544, 2.631], [11.342, 10.491, 5.456], [9.569, 3.812, 2.757], [0.748, 0.295, 10.285], [2.604, 5.728, 3.207], [5.175, 7.957, 1.31], [5.99, 3.004, 1.522], [9.058, 9.817, 2.912], [6.966, 1.809, 8.395], [6.98, 3.74, 3.884], [3.78, 1.177, 8.489], [10.8, 8.781, 1.317], [5.237, 2.517, 6.621], [10.747, 7.883, 5.112], [1.251, 9.732, 2.799], [9.479, 5.77, 0.947], [2.944, 2.611, 1.721], [2.783, 9.993, 5.0], [5.529, 10.979, 9.109], [4.242, 3.794, 8.637], [4.912, 7.502, 3.992], [2.671, 0.347, 0.586], [1.546, 7.428, 1.537], [6.895, 0.809, 0.159], [6.423, 9.471, 3.15], [6.107, 6.413, 6.095], [9.688, 0.437, 6.692], [11.403, 3.339, 9.158], [1.437, 9.586, 0.12], [7.7, 6.54, 8.248], [3.068, 10.529, 9.895], [3.523, 10.237, 7.421], [3.775, 5.487, 5.439], [2.685, 0.406, 3.212], [9.496, 7.4, 10.335], [9.103, 10.679, 0.474], [1.921, 3.621, 4.583], [7.219, 6.258, 11.155], [0.509, 4.104, 6.74], [1.899, 4.937, 0.881], [7.686, 1.845, 5.855], [8.31, 8.184, 1.012], [9.363, 1.597, 11.033], [7.862, 10.967, 4.81], [2.656, 2.682, 6.831], [5.695, 5.408, 2.118], [0.563, 1.57, 5.843], [3.848, 9.591, 2.691], [1.936, 5.045, 8.882], [7.248, 11.027, 7.228], [9.244, 6.368, 3.491], [4.076, 5.573, 10.56], [10.043, 1.206, 4.285]], "Si": [[3.988, 2.536, 7.661], [3.236, 4.496, 9.707], [3.327, 1.045, 1.871], [4.675, 6.842, 5.455], [9.284, 7.209, 4.851], [3.964, 11.093, 8.705], [6.909, 0.173, 8.666], [9.317, 9.383, 1.394], [11.305, 9.017, 6.185], [8.642, 6.876, 0.098], [0.894, 8.894, 1.458], [2.025, 3.357, 0.619], [7.822, 9.636, 3.915], [1.361, 2.975, 5.96], [8.366, 0.345, 11.143], [5.103, 8.589, 2.79], [0.474, 4.589, 8.299], [1.478, 5.924, 2.081], [2.623, 10.299, 3.449], [2.866, 9.192, 6.387], [3.169, 4.6, 4.218], [5.783, 3.977, 2.836], [10.848, 0.551, 5.518], [6.324, 1.419, 1.54], [1.952, 10.954, 10.959], [7.398, 5.821, 6.851], [9.939, 5.343, 2.437], [6.793, 2.673, 7.005], [8.175, 0.257, 6.152]], "Zr": [[8.536, 2.445, 3.714], [5.424, 6.252, 0.395], [11.212, 1.954, 10.515], [9.597, 7.2, 8.403]]}}, "structure_relaxed_by_dft": {"cubic_cell_side_angstrom": 11.511, "positions_angstrom": {"O": [[1.334, 8.721, 6.697], [10.308, 8.843, 7.462], [7.532, 1.203, 2.609], [0.552, 2.689, 0.612], [4.393, 3.73, 3.617], [4.918, 0.734, 1.895], [10.977, 5.848, 8.33], [3.87, 7.936, 6.343], [7.317, 4.205, 7.026], [8.1, 11.276, 9.669], [8.15, 8.372, 4.858], [8.84, 6.218, 6.08], [2.688, 3.257, 10.657], [0.025, 5.557, 2.634], [11.342, 10.496, 5.462], [9.577, 3.823, 2.774], [0.771, 0.295, 10.27], [2.599, 5.735, 3.216], [5.187, 7.974, 1.319], [6.004, 3.008, 1.525], [9.059, 9.838, 2.909], [6.966, 1.821, 8.395], [6.993, 3.752, 3.885], [3.802, 1.169, 8.485], [10.811, 8.789, 1.326], [5.242, 2.526, 6.615], [10.764, 7.885, 5.128], [1.258, 9.743, 2.802], [9.478, 5.769, 0.954], [2.955, 2.616, 1.719], [2.766, 10.016, 5.019], [5.549, 10.984, 9.117], [4.247, 3.783, 8.654], [4.928, 7.496, 3.992], [2.655, 0.345, 0.6], [1.549, 7.436, 1.538], [6.917, 0.821, 0.158], [6.427, 9.487, 3.173], [6.109, 6.432, 6.115], [9.705, 0.446, 6.702], [11.411, 3.342, 9.156], [1.429, 9.601, 0.122], [7.719, 6.548, 8.261], [3.099, 10.545, 9.923], [3.527, 10.236, 7.441], [3.786, 5.488, 5.439], [2.7, 0.407, 3.223], [9.508, 7.403, 10.362], [9.106, 10.677, 0.464], [1.939, 3.612, 4.587], [7.215, 6.257, 11.174], [0.504, 4.1, 6.732], [1.895, 4.938, 0.887], [7.702, 1.858, 5.86], [8.315, 8.185, 1.024], [9.394, 1.593, 11.053], [7.875, 10.995, 4.813], [2.651, 2.684, 6.853], [5.697, 5.419, 2.111], [0.572, 1.562, 5.846], [3.853, 9.595, 2.72], [1.933, 5.038, 8.876], [7.256, 11.057, 7.227], [9.253, 6.391, 3.49], [4.058, 5.573, 10.569], [10.052, 1.204, 4.292]], "Si": [[3.996, 2.534, 7.662], [3.228, 4.49, 9.71], [3.33, 1.046, 1.873], [4.681, 6.848, 5.46], [9.295, 7.223, 4.857], [3.982, 11.098, 8.717], [6.92, 0.182, 8.67], [9.325, 9.388, 1.397], [11.314, 9.024, 6.199], [8.64, 6.876, 0.108], [0.893, 8.903, 1.462], [2.022, 3.356, 0.624], [7.835, 9.658, 3.925], [1.368, 2.971, 5.961], [8.386, 0.344, 11.152], [5.115, 8.599, 2.805], [0.471, 4.592, 8.291], [1.478, 5.932, 2.084], [2.625, 10.313, 3.463], [2.864, 9.202, 6.399], [3.177, 4.603, 4.218], [5.795, 3.987, 2.835], [10.864, 0.547, 5.523], [6.334, 1.42, 1.541], [1.962, 10.962, 10.972], [7.405, 5.833, 6.857], [9.947, 5.355, 2.446], [6.798, 2.685, 7.003], [8.192, 0.27, 6.155]], "Zr": [[8.543, 2.446, 3.725], [5.411, 6.271, 0.391], [11.244, 1.953, 10.522], [9.61, 7.216, 8.428]]}}, "run_times": ["melt and quench on the learned potential PET-MAD-S 1.6 (with VASP's single points, to correct its pressure), 6 runs (99 to 102 atoms): 4,664 to 5,002 s each on 4 vCPUs (AMD EPYC).", "r²SCAN+rVV10 relaxation in VASP, 6 runs (99 to 102 atoms): 173 to 845 s each on 16 vCPUs (AMD EPYC).", "r²SCAN response to a field in VASP, 4 runs (99 to 102 atoms): 1,147 to 3,288 s each on 16 vCPUs (AMD EPYC, Intel Xeon).", "r²SCAN response to a field in VASP (again, by damped steps, as the Born charges had missed their sum rule), 3 runs (99 to 102 atoms): 1,441 to 2,488 s each on 16 vCPUs (AMD EPYC).", "r²SCAN+rVV10 force constants in VASP, 4 runs (99 to 102 atoms): 431 to 773 s each on 16 vCPUs (AMD EPYC, Intel Xeon).", "r²SCAN+rVV10 elastic constants in VASP, 6 runs (99 to 102 atoms): 468 to 1,109 s each on 16 vCPUs (AMD EPYC, Intel Xeon).", "HSE06 levels in VASP, 4 runs (99 to 102 atoms): 103 to 187 s each on 16 vCPUs (AMD EPYC).", "r²SCAN optical spectrum in VASP, 4 runs (99 to 102 atoms): 391 to 796 s each on 16 vCPUs (AMD EPYC, Intel Xeon)."]}